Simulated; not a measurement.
{"formula": "ZnGa2SiAs4", "space_group": "I-42m", "property": "point defect", "of": {"defect": "P on Si's site"}, "method": {"name": "r²SCAN supercell at one k-point, searched from several starting structures in PBEsol, corrected for its size, and set against HSE06's band edges", "program": "VASP 6.6.1, with our DFT code for the band edges and the permittivity, and pydefect 0.10.1 for the correction", "known_error": "Twenty donors' levels were 0.15 eV from measured ones on average, but the seven deeper than 0.1 eV were 0.4 off and the worst 1.4; formation energies were 0.5 eV off for Schottky and Frenkel pairs, nearly all in halides, and a like calculation of neutral oxygen vacancies was 0.8 eV off."}, "notes": ["The remaining notes are on the crystal's structure and ground state.", "The gap in r²SCAN is typically 20 to 30% too narrow, by our tests."], "caution": "Some of these results are doubtful; see the notes after them.", "structure": {"cell": {"a": 5.637, "c": 11.126}, "sites": [["Zn", "2a", 0, 0, 0], ["Ga", "4d", 0, 0.5, 0.25], ["Si", "2b", 0, 0, 0.5], ["As", "8i", 0.2435, 0.2435, 0.3781]], "relaxed_in": "r²SCAN", "starting_structure": "a calculated one from the Alexandria database"}, "values": {"host_band_gap_eV": 1.68, "stable_charges": [1, 0, -1], "transition_levels": [{"charges": "+1/0", "above_valence_band_eV": 1.22, "below_conduction_band_eV": 0.46}, {"charges": "0/-1", "above_valence_band_eV": 1.41, "below_conduction_band_eV": 0.27}], "formation_energy_with_fermi_level_at_valence_band_top_eV": {"+1": 0.35, "0": 1.57, "-1": 2.98, "-2": 5.07, "-3": 7.26}, "formation_energy_with_fermi_level_in_mid_gap_eV": 1.19, "growth_for_these_energies": {"favours_the_defect": "most", "chemical_potentials_from_elements_at_0_K_eV": {"P": -0.25, "Si": -0.45}, "in_equilibrium_with": ["elemental As", "solid GaAs from the Materials Project", "solid ZnAs₂ from the Materials Project", "solid ZnSiP₂ from the Materials Project"]}, "unpaired_electrons": {"+1": 0, "0": 1, "-1": 0}, "capture_of_a_carrier": {"charge_before": 0, "captures": "hole", "zero_phonon_line_eV": 1.22, "relaxation_energy_eV": 0.18, "mean_phonon_energy_meV": 24, "huang_rhys_factor": 7.4, "classical_barrier_to_nonradiative_capture_eV": 1.56, "emission_peak_if_radiative_eV": 1.05, "emission_width_at_300_K_eV": 0.23}}, "ground_state": {"method": "r²SCAN", "program": "our DFT code", "energy_above_hull_meV_per_atom": 1, "magnetic_order": "none"}, "notes_on_the_results": {"notes": ["Charges from +1 to −3 were calculated, in a supercell of 48 atoms whose images lie 10.5 Å apart. There, at one mean-value k-point, away from Γ, VASP relaxed 18 defect structures with PBEsol, and then, with r²SCAN, the best at each charge that the defect held. A relaxation stops, often at its first step in the second functional, once it is predicted to gain under 4 meV more in the first or 8 meV in the second, and that gain is counted. One that runs out of steps may have up to 50 meV left. The size correction (after Kumagai and Oba) uses a static permittivity of 13.1.", "Aligned by the mean electrostatic potential, HSE06's valence-band top lies 0.19 eV below r²SCAN's, and its conduction-band bottom 0.22 eV above r²SCAN's, whose gap is 1.27 eV with the supercell's settings. Unless it is said below, a deep level stays put while those edges move, so its depth changes by that edge's shift.", "At a charge of +1, it has 4 As at 2.35 Å, where Si had 4 As at 2.37 Å. At a charge of 0, with one unpaired electron and 67% of the atoms' spin on one P and three As, it has 4 As at 2.40 to 2.43 Å, where Si had 4 As at 2.37 Å. At a charge of −1, it has 3 As at 2.34 Å, where Si had 4 As at 2.37 Å (of which 1 As is now 3.53 Å away), and lies 1.4 Å off the site.", "At a charge of 0 the defect can capture a hole from the valence-band top, which frees 1.22 eV. The atoms then move, by 1.9 amu^½ Å in mass-weighted distance, and give 0.18 eV to phonons, so the emission peaks at 1.05 eV. Of that relaxation, 0.03 eV is the correction for the cell's size, mostly for the ions' polarisation beyond it. The motion and its forces are only those within the cell. By the forces that set off that motion, the phonons' mean energy is 24 meV, and so the Huang–Rhys factor is 7.4. That makes the band 0.15 eV wide at half its height in the cold, and 0.23 eV at 300 K. The two states' parabolas cross 1.6 eV up, which is the classical barrier to capture without light. Any error in HSE06's gap passes into these energies. Stiff modes rule the phonons' mean energy, so the Huang–Rhys factor is a lower bound. In our tests in GaN, this method's emission peaks were 0.15 to 0.9 eV too low.", "These further numbers aren't settled. At a charge of 0 the search for a trapped electron found one that is bound by 0.39 eV, but only 18% of it lies on its leading atom. The distortion that traps the electron costs 0.35 eV, so that its light would peak at 0.94 eV.", "The charge 0 is stable by only 0.10 eV, which is within this method's error, so it may not be stable at all. Only the nearest neighbours are listed, so longer bonds may be left out."]}, "run_times": {"this_property": ["Our DFT code, r²SCAN single point (8 atoms, 75 k-points): 11 s on 4 vCPUs (AMD EPYC).", "Our DFT code, HSE06 single point with band energies (8 atoms, 5×5×5 k-mesh, bands at 3 k-points): 82 s on 16 vCPUs (AMD EPYC).", "Our DFT code, r²SCAN single point with band energies (8 atoms, 5×5×5 k-mesh, bands at 4 k-points): 11 s on 4 vCPUs (AMD EPYC).", "Our DFT code, r²SCAN DFPT Γ-point phonons, permittivity and Born charges with their ground state (8 atoms, 147 k-points, 8×8×8 k-mesh for the density and further k-points of its own for the field's response): 42 s on 16 vCPUs (AMD EPYC).", "pydefect, finite-size charge corrections, 24 runs: 2 to 3 s each on 4 vCPUs (AMD EPYC), summing to 61 s.", "Its runs, timed or not, include those on the perfect crystal, and any on an element, but not those behind its hull of competing phases."]}}